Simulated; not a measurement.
{"formula": "W2NiB2", "space_group": "P4/mbm", "property": "orbital make-up of the electronic states", "method": {"name": "r²SCAN, with Löwdin's projections of the states", "program": "our DFT code", "known_error": "In our tests on 61 crystals, our DFT code and VASP agreed within 0.05 eV on a centre and 1 point on a share nine times in ten, but another choice of orbitals often changes a share by 10 to 60% of itself, and typically moves a centre by 0.1 eV, or by 0.3 for an early metal's d and 0.7 for a metal's p."}, "notes": ["Our DFT code projects the states on free atoms' orbitals, made orthogonal by Löwdin's method, and our own script averages over energy, so counts and shares are approximate.", "A shell's centre is the mean energy of the middle 80% of its filled states, over all its element's atoms, and its marks are the means around their 10% and 90% points. Its count includes its share of the bonds, so a formally empty shell has one too.", "Energies are from the Fermi level, and states are counted down to −12 eV, or −17 for W 5d and B 2p. A shell may have gaps between its marks, so its centre is a mean and needn't be a level. Weight in a distant band can pull a mark far out, and the centre too.", "Densities of states are of both spins, and are converged to about 5%, except beside narrow peaks and in dips. Those at the Fermi level are averaged over about 0.1 eV, so beside a steep edge they take in its tail.", "The rest of the states lies in shells that aren't named, such as most elements' outer s, or in no orbital, as between the atoms. Most metals' empty p shells aren't projected on, so their neighbours' counts and shares take in part of that weight.", "These states are calculated without spin–orbit coupling, which would split W 5d."], "caution": "The crystal's structure or ground state is in some doubt; see the notes after the results.", "structure": {"cell": {"a": 5.676, "c": 3.202}, "sites": [["W", "4g", 0.1789, 0.6789, 0], ["Ni", "2b", 0, 0, 0.5], ["B", "4h", 0.3877, 0.8877, 0.5]], "relaxed_in": "r²SCAN", "starting_structure": "a calculated one from the Open Quantum Materials Database"}, "values": {"filled_shells": {"W 5d": {"electrons_per_atom": 5.0, "centre_eV": -4.04, "lower_mark_eV": -8.1, "upper_mark_eV": -0.9}, "Ni 3d": {"electrons_per_atom": 8.7, "centre_eV": -2.87, "lower_mark_eV": -4.9, "upper_mark_eV": -1.1}, "B 2p": {"electrons_per_atom": 2.6, "centre_eV": -5.47, "lower_mark_eV": -9.2, "upper_mark_eV": -2.6}}, "states_at_the_fermi_level_per_eV_per_atom": 0.35, "mean_states_per_eV_per_atom_in_ranges_from_the_fermi_level": {"−1.5 to 0 eV": 0.57, "−0.3 to 0 eV": 0.3, "0 to 0.3 eV": 0.43, "0 to 1.5 eV": 0.51}, "shares_at_the_fermi_level_percent": {"W 5d": 63, "Ni 3d": 25, "B 2p": 8, "the rest": 4}, "states_at_the_fermi_level_per_eV_per_atom_of_its_element": {"W 5d": 0.55, "Ni 3d": 0.43, "B 2p": 0.07}}, "ground_state": {"method": "r²SCAN", "program": "our DFT code", "energy_above_hull_meV_per_atom": 91, "magnetic_order": "none"}, "notes_on_the_results": {"notes": ["Within 1.5 eV of the Fermi level the density of states, per eV and atom and averaged over about 0.1 eV, is highest (1.43) at −1.25 eV. It stays above half of that from −1.43 to −1.02 eV. Within 1.5 eV of the Fermi level it is lowest (0.28) at −0.20 eV.", "The remaining notes are on the crystal's structure and ground state.", "The crystal lies 91 meV per atom above another structure of this formula, one from the Materials Project in space group Immm."]}, "run_times": {"this_property": ["Our DFT code, r²SCAN single point with density of states (10 atoms, 396 k-points, 2,880-point k-mesh for the density of states): 18 s on 16 vCPUs (Intel Xeon)."]}}